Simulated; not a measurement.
{"material": "A free film of rutile (P4₂/mnm) SnO2 with (101) faces, 6 layers of cations thick, at its crystal's own lattice, with 1 × (NH3 taken up) on each face of the cell", "series": ["A free film of rutile (P4₂/mnm) SnO2 with (101) faces, 6 layers of cations thick, at its crystal's own lattice, with both faces ended alike. What changes is the ending."], "method": "Plane-wave PAW DFT in VASP 6.6.1, with static nuclei and a 600 eV cutoff, on a neutral periodic film of Sn12O24H6N2 with 14 Å of vacuum and a dipole correction. It was cut from the crystal's r²SCAN+rVV10 structure (indexed on a cell of 4.748, 4.748 and 3.201 Å at 90.0°, 90.0° and 90.0°), with a face of 4.748 × 5.726 Å at 90.0°. Energies are on a 2×3 k-mesh that is shifted off Γ. Levels are on a 4×4 one with Γ, which can miss a band's edge, and so are HSE06's energies, as differences from r²SCAN+rVV10's. One-shot HSE06 is HSE06's energy and levels on r²SCAN+rVV10's orbitals, without self-consistency. There is no vibrational energy, substrate or electrode. The learned potential PET-MAD, with an electrostatic term of ours, relaxed 483 arrangements of a face on 1 cut of the crystal, with the inside held, and then 48 whole films. With its steps, r²SCAN+rVV10 relaxed 4 structures, and this is the lowest that keeps the phase. The others ended +0.08, +0.09 and +0.16 eV from it. No larger cell was searched, and no other phase unless the film fell into it. Every atom was free, with no symmetry. The other functionals' values are single points on that structure and on its crystal's. By our own marks, a film keeps its phase if at most a twentieth of its middle layers' bonds break, as few are new, and as vectors they lie within 0.35 Å of the crystal's on average. A bond that moves by over 1.2 Å counts as broken.", "known_errors": ["r²SCAN+rVV10's adsorption energies of water, with no vibrations, against 10 heats measured on oxides' powders: 39% off on average (our mark is 25%), and 10 are too large in size; the changes between them are 59% off (mark 50%), and 26 of 33 go the right way. This missed our marks.", "r²SCAN+rVV10's adsorption energies of water and ammonia, with no vibrations, against 6 from thermal desorption off single faces of TiO2 and MgO: 24% off on average (our mark is 25%), and 5 are too large in size; the changes between them are 40% off (mark 50%), and 6 of 6 go the right way. This met our marks.", "r²SCAN+rVV10's surface energies with water, against 7 measured on powders: 62% off on average (our mark is 25%), and 0 are too large in size; the changes between them are 92% off (mark 50%), and 13 of 17 go the right way. This missed our marks.", "The crystals' ionisation energies in HSE06, one-shot or self-consistent, against 9 from photoemission on oxides and GaN: 7% off on average (our mark is 10%), and 3 are too large in size; the changes between them are 71% off (mark 50%), and 24 of 27 go the right way. This missed our marks.", "A search with twice the effort, from another seed, found a lower form, by over 0.02 J/m², in 3 of 34 films with an ending or moved ions that keep their phase. The largest gain was 0.09 J/m², or 8% of their mean surface energy.", "The records give the forms so found, but a film with no such start may have missed as much.", "With hydrogen on the faces, the levels depend on which of several nearly tied arrangements is lowest. In 33 of our first 94 watered films with several forms, those within 0.1 eV of each other differed by over 0.5 eV in the vacuum's step, and by up to 1.9 eV, or 30% of an ionisation energy.", "In PBEsol, Quantum ESPRESSO's energies for each area differ from VASP's by 1.1% on average, in 82 of our bare films.", "On average over the 16 of our bare SnO2 films that had both, one-shot HSE06 differs from self-consistent HSE06 by 1.1% in the energy for each area, +0.05 eV (+0.6%) in the ionisation energy and +0.01 eV (+0.5%) in the gap."], "thickness_at_the_crystal's_density_nm": 1.59, "r²SCAN+rVV10_phase": "Of the 36 bonds that its middle has as cut, it has broken 0, and it has made 0 new. As vectors they lie 0.03 Å from the crystal's. The coordination there is 6.0. So it keeps its phase.", "energies": {"about": "The film's energy over that of its crystal and the gases, for the area of its two faces, so it's their mean. The cell takes up 2 NH3, as free molecules at 0 K.", "surface_energy_J_per_m2": {"r²SCAN+rVV10": 0.831, "r²SCAN": 0.72, "PBEsol": 0.549, "LDA": 0.543, "one-shot HSE06": 0.711, "spread_as_percent_of_the_main_value": 35}, "the_compound's_usual_phase": "rutile (P4₂/mnm)", "the_film's_energy_over_that_phase's_crystal_and_the_gases_meV_per_cation": {"r²SCAN+rVV10": 235.0, "r²SCAN": 203.7, "PBEsol": 155.2, "LDA": 153.6, "one-shot HSE06": 201.2}, "coverage": "3.68 × (NH3 taken up) per nm²", "energy_of_the_change_from_the_bare_film_eV": {"for": "each (NH3 taken up)", "r²SCAN+rVV10": -1.868, "r²SCAN": -1.702, "PBEsol": -1.71, "LDA": -2.133, "one-shot HSE06": -1.576, "methods_agree_on_the_sign": "yes"}}, "r²SCAN+rVV10_stress": {"about": "The film's stress beyond its crystal's, as the mean of its two faces. It's positive where a face would shrink, and x is along the cell's first axis.", "surface_stress_N_per_m": {"xx": 1.81, "yy": 1.46, "xy": 0.0}}, "levels_eV": {"the_top's_vacuum_over_the_bottom's": {"r²SCAN+rVV10": 0.0, "r²SCAN": 0.0, "PBEsol": 0.0, "LDA": 0.0}, "about_the_edges": "Against the vacuum beside each face. The film's own edges are its last filled and first empty levels, wherever in the film they lie. The crystal's edges are those of the bulk, placed by the mean potential at the middle layers' cations, so they leave out surface states and confinement.", "the_film's_own_edges": {"r²SCAN+rVV10": {"top": {"ionisation_energy": 5.13, "electron_affinity": 3.41}, "bottom": {"ionisation_energy": 5.13, "electron_affinity": 3.41}, "gap": 1.72}, "one-shot HSE06": {"top": {"ionisation_energy": 5.98, "electron_affinity": 3.2}, "bottom": {"ionisation_energy": 5.98, "electron_affinity": 3.2}, "gap": 2.78}}, "the_crystal's_edges": {"r²SCAN+rVV10": {"top": {"ionisation_energy": 5.32, "electron_affinity": 3.54}, "bottom": {"ionisation_energy": 5.32, "electron_affinity": 3.54}, "gap": 1.78}, "one-shot HSE06": {"top": {"ionisation_energy": 6.19, "electron_affinity": 3.32}, "bottom": {"ionisation_energy": 6.19, "electron_affinity": 3.32}, "gap": 2.87}}, "change_in_the_crystal's_ionisation_energy_from_the_bare_film_as_the_faces'_mean": {"r²SCAN+rVV10": -2.47, "one-shot HSE06": -2.47, "methods_agree_on_the_sign": "yes"}}, "r²SCAN+rVV10_structure": {"about": "Coordinations are Hoppe's effective ones, with their weighted bond lengths. An anion's charge is Bader's, with its hydrogens'. A face's anions are those down to 1.2 Å under its outer layer of cations.", "space_group_within_0.05_A": "P2_1", "its_cut_leaves_two_like_faces": true, "the_crystal": {"coordination": 6.0, "bond_A": 2.061, "bader_charge_e": 2.6, "anions": ["4 O on 3 cations at 2.06 Å, -1.30 e"]}, "layers_of_cations_from_the_top": {"coordination": [5.4, 6.0, 6.0, 6.0, 6.0, 5.4], "bond_A": [2.062, 2.06, 2.061, 2.061, 2.06, 2.062], "bader_charge_e": [2.49, 2.6, 2.6, 2.6, 2.6, 2.49]}, "spacings_between_them_A": [2.614, 2.666, 2.648, 2.666, 2.614], "their_changes_from_the_crystal's_percent": [-1.5, 0.4, -0.2, 0.5, -1.5], "each_face's_anions_and_any_foreign_ones_inside": {"top": ["1 NH3 on 1 cation at 2.19 Å, +0.13 e", "2 O on 2 cations at 2.01 Å, -1.26 e", "2 O on 3 cations at 2.11 Å, -1.29 e"], "bottom": ["1 NH3 on 1 cation at 2.19 Å, +0.13 e", "2 O on 2 cations at 2.01 Å, -1.26 e", "2 O on 3 cations at 2.11 Å, -1.29 e"]}, "cell_A": [[4.748, 0.0, 0.0], [0.0, 5.726, 0.0], [0.0, 0.0, 32.3]], "fractional_positions": {"H": "0.8807 0.0011 0.7827; 0.7579 0.2690 0.7766; 0.5788 0.0435 0.7544; 0.0787 0.1440 0.2456; 0.2580 0.9186 0.2233; 0.3808 0.1867 0.2173", "N": "0.7789 0.1105 0.7630; 0.2789 0.0771 0.2370", "O": "0.2289 0.4123 0.7328; 0.3170 0.9095 0.7325; 0.8139 0.8357 0.6825; 0.7077 0.3442 0.6808; 0.2023 0.0991 0.6482; 0.3054 0.6006 0.6456; 0.6956 0.0204 0.5981; 0.8075 0.5227 0.5979; 0.3102 0.2903 0.5664; 0.1921 0.7928 0.5662; 0.8086 0.2095 0.5164; 0.6949 0.7097 0.5161; 0.1949 0.4774 0.4839; 0.3086 0.9776 0.4836; 0.6920 0.3942 0.4338; 0.8102 0.8968 0.4336; 0.3076 0.6645 0.4021; 0.1955 0.1668 0.4019; 0.8054 0.5866 0.3544; 0.7021 0.0880 0.3518; 0.2076 0.8430 0.3192; 0.3138 0.3515 0.3175; 0.8168 0.2777 0.2675; 0.7286 0.7749 0.2672", "Sn": "0.0338 0.1388 0.7066; 0.4721 0.6366 0.7023; 0.9951 0.8131 0.6236; 0.5104 0.3090 0.6234; 0.0043 0.5008 0.5411; 0.4988 0.0001 0.5408; 0.9988 0.1870 0.4592; 0.5043 0.6863 0.4588; 0.0104 0.8782 0.3766; 0.4951 0.3741 0.3764; 0.9720 0.5507 0.2977; 0.5337 0.0484 0.2934"}}, "run_times": ["a crystal's r²SCAN+rVV10 relaxation in VASP, with steps from PET-MAD (6 atoms): 398 s on 16 vCPUs (AMD EPYC).", "a search of the faces with the learned potential PET-MAD, 5 runs (36 to 44 atoms): 131 to 397 s each on 16 vCPUs (AMD EPYC, Intel Xeon).", "a film's r²SCAN+rVV10 relaxation in VASP, with steps from PET-MAD, 8 runs (36 to 44 atoms): 535 to 2,369 s each on 16 vCPUs (AMD EPYC, Intel Xeon).", "relaxations with the learned potential PET-MAD, 2 runs (36 to 44 atoms): 23 to 35 s each on 8 vCPUs (AMD EPYC, Intel Xeon).", "a film's single points in VASP, in r²SCAN+rVV10, r²SCAN, PBEsol and the LDA, with Bader's charges by critic2, 2 runs (36 to 44 atoms): 1,206 to 1,234 s each on 16 vCPUs (AMD EPYC).", "a film's one-shot HSE06 single point in VASP, after one in r²SCAN+rVV10, 2 runs (36 to 44 atoms): 1,510 to 1,550 s each on 16 vCPUs (Intel Xeon).", "a crystal's single points in VASP, in r²SCAN+rVV10, r²SCAN, PBEsol and the LDA, with Bader's charges by critic2 (6 atoms): 233 s on 8 vCPUs (AMD EPYC).", "a crystal's one-shot HSE06 single point in VASP, after one in r²SCAN+rVV10, 2 runs (6 atoms): 336 to 343 s each on 16 vCPUs (AMD EPYC).", "a crystal's single points in VASP, in r²SCAN+rVV10, r²SCAN, PBEsol and the LDA, with Bader's charges by critic2 (6 atoms): 265 s on 16 vCPUs (Intel Xeon).", "a molecule's r²SCAN+rVV10 relaxation in VASP, and its single points in the other functionals (4 atoms): 344 s on 16 vCPUs (Intel Xeon)."]}